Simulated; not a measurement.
{"formula": "RhPd14Sn", "space_group": "Amm2", "property": "electric field gradients and quadrupole couplings", "method": {"name": "r²SCAN", "program": "our DFT code", "known_error": "In our tests on 74 crystals, none a known magnet or with a U, 83 quadrupole couplings lay typically 10% from the measured ones, but small ones can be far off, and in four salts with nearly degenerate d orbitals Fe's Mössbauer splittings were mostly 1.6 to 3 times too large."}, "notes": ["The gradients are for atoms at rest. Vzz is the tensor's principal value of largest size. A coupling is the size of eQVzz/h, for the isotope's tabulated quadrupole moment Q (Stone, IAEA, INDC(NDS)-0833, 2021). A site's number counts its element's sites in the structure's order.", "Spin–orbit coupling is left out, which can move the gradients at and beside Sn. In our tests it moved some heavy elements' by next to nothing, and Bi's in Bi₂Se₃ by over half.", "The gradients are those of the magnetic state, whose order, uneven filling of the orbitals or slight distortion can give a site a gradient or an asymmetry that the structure's symmetry forbids. Where it makes a site's atoms differ, the largest is given. An NQR line leaves out the hyperfine field of that order, which would split it.", "The remaining notes are on the crystal's structure and ground state.", "The magnetic orders were compared without spin–orbit coupling, which is strong on Rh, and can change which is lowest.", "r²SCAN can give a metal moments that are too large, or that the real one lacks, and can choose the wrong order."], "caution": "Some of these results are doubtful; see the notes after them.", "structure": {"cell": {"a": 9.091, "b": 5.551, "c": 9.617}, "sites": [["Rh", "2a", 0, 0, 0], ["Pd", "2b", 0.5, 0, 0.1663], ["Pd", "2b", 0.5, 0, 0.6669], ["Pd", "4c", 0.2495, 0, 0.8351], ["Pd", "4c", 0.2514, 0, 0.3341], ["Pd", "4d", 0, 0.2493, 0.7522], ["Pd", "4e", 0.5, 0.2498, 0.9166], ["Pd", "8f", 0.2484, 0.2489, 0.0837], ["Sn", "2a", 0, 0, 0.5005]], "relaxed_in": "r²SCAN", "starting_structure": "a calculated one from the Alexandria database"}, "values": {"sites": {"Rh": {"Vzz_1e21_V_per_m2": 3.76, "asymmetry": 0.59}, "Pd1": {"Vzz_1e21_V_per_m2": 0.9, "asymmetry": 0.26, "Vzz_axis": "along b (towards a neighbouring Pd)", "isotope": "105Pd", "quadrupole_coupling_size_MHz": 14.3, "highest_NQR_line_MHz": 4.25}, "Pd2": {"Vzz_1e21_V_per_m2": -1.35, "asymmetry": 0.37, "Vzz_axis": "along a", "isotope": "105Pd", "quadrupole_coupling_size_MHz": 21.6, "highest_NQR_line_MHz": 6.31}, "Pd3": {"Vzz_1e21_V_per_m2": 1.15, "asymmetry": 0.54, "Vzz_axis": "at 38° to its shortest bond (to Pd)", "isotope": "105Pd", "quadrupole_coupling_size_MHz": 18.3, "highest_NQR_line_MHz": 5.22}, "Pd4": {"Vzz_1e21_V_per_m2": 0.77, "asymmetry": 0.95, "Vzz_axis": "along its bonds to Pd and Sn", "isotope": "105Pd", "quadrupole_coupling_size_MHz": 12.3, "highest_NQR_line_MHz": 3.27}, "Pd5": {"Vzz_1e21_V_per_m2": 3.29, "asymmetry": 0.42, "Vzz_axis": "at 44° to its shortest bond (to Rh)", "isotope": "105Pd", "quadrupole_coupling_size_MHz": 52.6, "highest_NQR_line_MHz": 15.3}, "Pd6": {"Vzz_1e21_V_per_m2": 0.86, "asymmetry": 0.9, "Vzz_axis": "at 22° to its shortest bond (to Pd)", "isotope": "105Pd", "quadrupole_coupling_size_MHz": 13.7, "highest_NQR_line_MHz": 3.67}, "Pd7": {"Vzz_1e21_V_per_m2": 1.89, "asymmetry": 0.7, "Vzz_axis": "at 65° to its shortest bond (to Pd)", "isotope": "105Pd", "quadrupole_coupling_size_MHz": 30.2, "highest_NQR_line_MHz": 8.39}, "Sn": {"Vzz_1e21_V_per_m2": -2.51, "asymmetry": 0.7}}}, "ground_state": {"method": "r²SCAN", "program": "our DFT code", "energy_above_hull_meV_per_atom": 43, "magnetic_order": "ferromagnetic"}, "notes_on_the_results": {"notes": ["At Pd1, a coarser mesh of k-points changes the gradient by 8%.", "At Pd4, a coarser mesh of k-points changes the gradient by 7%.", "At Pd6, a coarser mesh of k-points changes the gradient by 6%.", "By Löwdin's projections, Pd2's d orbitals hold 9.30 electrons, and dxy + dx²−y² − (dxz + dyz)/2 − dz² is −0.05, with z along the axis of Vzz; Pd5's d orbitals hold 9.32 electrons, and dxy + dx²−y² − (dxz + dyz)/2 − dz² is +0.04, with z along the axis of Vzz; Pd7's d orbitals hold 9.30 electrons, and dxy + dx²−y² − (dxz + dyz)/2 − dz² is +0.03, with z along the axis of Vzz. These counts move charge from anions to cations, so they compare only between sites with like neighbours, and to about 0.03 electron. A positive imbalance makes Vzz more positive, but uneven p orbitals, which aren't counted, often outweigh it.", "The gradient at Pd1, Pd2, Pd3, Pd4, Pd5, Pd6 and Pd7 is what is left of large parts that cancel. In our repeats of gradients over 0.3 × 10²¹ V/m² that passed our other checks, our DFT code's and VASP's sizes differed by over a quarter at 3 of 36 sites of Pd and 12 of 55 of Pt.", "At Rh and Sn, a coarser mesh of k-points may change the gradient by up to a quarter, or by 0.04 × 10²¹ V/m² where it is small.", "Where the asymmetry is near 1, Vzz's sign and axis say little."]}, "run_times": {"this_property": ["Our DFT code, r²SCAN single point with electric field gradients, 2 runs (16 atoms, spin-polarised): 52 s (384 k-points) and 3.9 min (768 k-points) on 16 vCPUs.", "Our DFT code, r²SCAN single point (16 atoms, 960 k-points, spin-polarised): 5.5 min on 16 vCPUs (Intel Xeon).", "Together these used 2.7 vCPU-hours."]}}